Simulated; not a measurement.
{"material": "Cu₁₀Sn₃ with Pd on 10 of 20 Cu sites and Al on 1 of 6 Sn sites", "family": "alloyed compounds of solder joints and wire bonds", "design": {"compound": "Cu10Sn3", "pad_additive": "Pd", "pad_percent": 50, "solder_additive": "Al", "solder_percent": 10}, "formula": "Cu10Pd10Sn5Al", "started_from": "a measured structure of the plain compound (Brandon et al., Acta Crystallographica B 31, 774, 1975; Crystallography Open Database 2106488)", "space_group_of_that_start": "P6_3", "method": "r²SCAN, at 0 K, with the cell and atoms relaxed and without spin–orbit coupling", "check_against_measurements": {"summary": "For plain compounds the change of volume passed its check against diffraction, where differences between two missed by 1.6 percentage points (root mean square, 106 crystals), or 2.1 for those of Fe and Co (19). So did an additive's effect on it in alloys without Fe or Co, missing by 0.8 in 10 series. The heat was compared with calorimetry on 52 crystals, and on 11 additions, whose effects it missed by 3.7 kJ for each mole of atoms, against a bar of 2.5, and the energy above rivals is unchecked.", "properties": {"change of volume": {"bar": "missed, with an error in an additive's effect of 1.01 percentage points in alloys with Fe or Co, the only ones that missed, against a bar of 1 and 1.7 for predicting no change", "least_change_taken_as_resolved": "2.2 percentage points"}, "heat of reaction": {"bar": "missed, with an error in a change of 11 kJ for each mole of atoms, against a bar of 8 and 27 for predicting no change", "least_change_taken_as_resolved": "11.1 kJ/mol of atoms"}}}, "warnings": "The compound is in the lowest of the ordered structures that were tried, which isn't always the one that is known, and it may form only when hot or under pressure. Most measured compounds of Cu, Ni, Fe and Co give out more heat than is calculated, so a positive heat needn't mean that one doesn't form. The rivals are the elements and a list of binary compounds, calculated in the same way, with no solid solutions or ternary compounds. Phonons aren't tested.", "volume_change_on_forming_from_the_solid_elements_percent": -7.27, "heat_of_formation_kJ_per_mole_of_atoms": -30.59, "energy_above_its_rivals_kJ_per_mole_of_atoms": 6.59, "rivals_lowest_mixture_by_shares_of_the_atoms": {"Cu": 0.385, "Pd2Al": 0.115, "Pd2Sn": 0.346, "PdSn": 0.154}, "largest_move_of_an_atom_on_relaxing_angstrom": 0.68, "largest_strain_of_the_cells_shape_percent": 5.8, "passes_the_test_of_stability": false, "test_of_stability": "On relaxing, no atom moves by over 0.6 Å and the cell's shape strains by at most 12%. The crystal also lies at most 5 kJ for each mole of atoms above its rivals, or, if the compound without additives already lies above its own rivals, at most 5 kJ more than that.", "volume_cubic_angstrom_per_atom": 14.885, "density_g_per_cm3": 9.955, "structure_before_relaxing": {"cell_angstrom": [[7.4714, 0.0, 0.0], [-3.7357, 6.4704, 0.0], [0.0, 0.0, 8.0157]], "symbols": ["Cu", "Cu", "Cu", "Cu", "Cu", "Cu", "Cu", "Cu", "Cu", "Pd", "Cu", "Pd", "Pd", "Pd", "Pd", "Pd", "Pd", "Pd", "Pd", "Pd", "Sn", "Sn", "Sn", "Sn", "Sn", "Al"], "fractional_positions": [[0.0, 0.0, 0.0], [0.0, 0.0, 0.5], [0.33333, 0.66667, 0.0677], [0.66667, 0.33333, 0.5677], [0.33333, 0.66667, 0.404], [0.66667, 0.33333, 0.904], [0.33333, 0.66667, 0.7327], [0.66667, 0.33333, 0.2327], [0.0179, 0.3528, 0.5622], [0.6651, 0.0179, 0.0622], [0.6472, 0.6651, 0.5622], [0.9821, 0.6472, 0.0622], [0.3349, 0.9821, 0.5622], [0.3528, 0.3349, 0.0622], [0.035, 0.3574, 0.8946], [0.6776, 0.035, 0.3946], [0.6426, 0.6776, 0.8946], [0.965, 0.6426, 0.3946], [0.3224, 0.965, 0.8946], [0.3574, 0.3224, 0.3946], [0.02, 0.32, 0.2277], [0.7, 0.02, 0.7277], [0.68, 0.7, 0.2277], [0.98, 0.68, 0.7277], [0.3, 0.98, 0.2277], [0.32, 0.3, 0.7277]]}, "structure_after_relaxing": {"cell_angstrom": [[7.5106, 0.1095, 0.2024], [-3.6605, 6.3147, -0.3776], [0.2096, -0.3314, 8.1121]], "symbols": ["Cu", "Cu", "Cu", "Cu", "Cu", "Cu", "Cu", "Cu", "Cu", "Pd", "Cu", "Pd", "Pd", "Pd", "Pd", "Pd", "Pd", "Pd", "Pd", "Pd", "Sn", "Sn", "Sn", "Sn", "Sn", "Al"], "fractional_positions": [[0.00076, -0.00597, -0.035], [0.0019, 0.02187, 0.58363], [0.33441, 0.65702, 0.02674], [0.66259, 0.35823, 0.58141], [0.3387, 0.66416, 0.37422], [0.66388, 0.32696, 0.92151], [0.33176, 0.63075, 0.69561], [0.65655, 0.33954, 0.25871], [0.01398, 0.36748, 0.54339], [0.6786, 0.02535, 0.06086], [0.64932, 0.68406, 0.53217], [0.97686, 0.64352, 0.06174], [0.33435, 0.97919, 0.56886], [0.35157, 0.3301, 0.08665], [0.03225, 0.328, 0.85902], [0.70107, 0.04076, 0.40188], [0.64161, 0.65149, 0.85629], [0.97139, 0.6693, 0.40407], [0.32748, 0.96899, 0.90571], [0.32692, 0.32317, 0.44452], [0.01689, 0.33362, 0.21408], [0.6705, 0.01116, 0.72835], [0.68407, 0.70872, 0.2062], [0.99479, 0.67677, 0.73328], [0.30166, 0.98035, 0.24089], [0.3361, 0.28538, 0.76111]]}, "additives_sites": "One ordered arrangement, the lowest that the learned potential PET-MAD found on relaxing candidates. It also gave the starting volume.", "run_times": ["search of arrangements with the learned potential PET-MAD (26 atoms): 242 s on 16 vCPUs (AMD EPYC).", "r²SCAN relaxation of the cell (26 atoms): 4,025 s on 16 vCPUs (Intel Xeon).", "r²SCAN relaxation of the cell (26 atoms): 1,189 s on 60 vCPUs (Intel Xeon).", "r²SCAN bands in the DFT code (26 atoms): 70 s on 60 vCPUs (AMD EPYC)."]}